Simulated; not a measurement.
{"formula": "CaHAsO4·H2O", "space_group": "Pbcn", "property": "point defect", "of": {"defect": "H vacancy", "site": ["H", "8d", 0.1857, 0.236, 0.3118]}, "method": {"name": "r²SCAN+rVV10 supercell at one k-point, searched from several starting structures in PBEsol, corrected for its size, and set against HSE06's band edges", "program": "VASP 6.6.1, with our DFT code for the band edges and the permittivity, and pydefect 0.10.1 for the correction"}, "notes": ["The remaining notes are on the crystal's structure and ground state.", "The gap in r²SCAN+rVV10 is typically 20 to 30% too narrow, by our tests."], "caution": "Some of these results are doubtful; see the notes after them.", "structure": {"cell": {"a": 6.877, "b": 7.885, "c": 15.766}, "sites": [["Ca", "8d", 0.1238, 0.1844, 0.0459], ["H", "8d", 0.0841, 0.1254, 0.6498], ["H", "8d", 0.172, 0.0126, 0.2137], ["H", "8d", 0.1857, 0.236, 0.3118], ["As", "8d", 0.1258, 0.4393, 0.8875], ["O", "8d", 0.0438, 0.303, 0.577], ["O", "8d", 0.0448, 0.3677, 0.364], ["O", "8d", 0.1074, 0.0051, 0.6595], ["O", "8d", 0.2037, 0.0626, 0.465], ["O", "8d", 0.2181, 0.3533, 0.7943]], "relaxed_in": "r²SCAN+rVV10", "starting_structure": "a measured one from the Crystallography Open Database"}, "values": {"host_band_gap_eV": 6.28, "stable_charges": [1, 0, -1], "transition_levels": [{"charges": "+1/0", "above_valence_band_eV": 1.6, "below_conduction_band_eV": 4.67}, {"charges": "0/-1", "above_valence_band_eV": 2.07, "below_conduction_band_eV": 4.21}], "formation_energy_with_fermi_level_at_valence_band_top_eV": {"+1": 0.44, "0": 2.04, "-1": 4.12}, "formation_energy_with_fermi_level_in_mid_gap_eV": 0.98, "growth_for_these_energies": {"favours_the_defect": "most", "chemical_potentials_from_elements_at_0_K_eV": {"H": -1.05}, "in_equilibrium_with": ["O₂ gas at 1000 K and 1 bar", "solid H₂O from the Materials Project"]}, "opposite_growth": {"chemical_potentials_from_elements_at_0_K_eV": {"H": -0.71}, "in_equilibrium_with": ["H₂ gas at 1000 K and 1 bar"], "adds_to_formation_energy_eV": 0.34}, "unpaired_electrons": {"+1": 0, "0": 1, "-1": 0}, "capture_of_a_carrier": {"charge_before": 0, "captures": "electron", "zero_phonon_line_eV": 4.21, "relaxation_energy_eV": 1.62, "mean_phonon_energy_meV": 96, "huang_rhys_factor": null, "classical_barrier_to_nonradiative_capture_eV": 1.04, "emission_peak_if_radiative_eV": 2.59, "emission_width_at_300_K_eV": 0.95}}, "ground_state": {"method": "r²SCAN+rVV10", "program": "our DFT code", "energy_above_hull_meV_per_atom": 5, "magnetic_order": "none"}, "notes_on_the_results": {"notes": ["Charges from +1 to −1 were calculated, in a supercell of 160 atoms whose images lie 10.5 Å apart. There, at one mean-value k-point, away from Γ, VASP relaxed eight defect structures with PBEsol, and then, with r²SCAN+rVV10, the best at each charge that the defect held. A relaxation stops, often at its first step in the second functional, once it is predicted to gain under 4 meV more in the first or 8 meV in the second, and that gain is counted. One that runs out of steps may have up to 50 meV left. The size correction (after Kumagai and Oba) uses a static permittivity of 6.5 to 8.1 by axis. Of three sites it is on the one that is lowest at a charge of −1, by 0.70 and 0.72 eV in PBEsol. Its other charges were started only there, and on another site its levels may differ.", "Aligned by the mean electrostatic potential, HSE06's valence-band top lies 0.81 eV below r²SCAN+rVV10's, and its conduction-band bottom 0.51 eV above r²SCAN+rVV10's, whose gap is 4.95 eV with the supercell's settings. Unless it is said below, a deep level stays put while those edges move, so its depth changes by that edge's shift.", "At a charge of −1, its nearest O (at first 1.00 Å away) moves about 0.2 Å outwards. At a charge of 0, with one unpaired electron and 64% of the atoms' spin on one O, its nearest O (at first 1.00 Å away) moves about 0.2 Å inwards. At a charge of +1, its nearest O (at first 1.00 Å away) moves about 0.6 Å inwards, and two O have formed a bond of 1.47 Å.", "These energies put the crystal 5 meV per atom above its competing phases of other formulas, which is within the functional's error, so it is taken as level with them, which narrows the chemical potentials' range or fixes them.", "At a charge of 0 the defect can capture an electron from the conduction-band bottom, which frees 4.21 eV. The atoms then move, by 4.4 amu^½ Å in mass-weighted distance, and give 1.62 eV to phonons, so the emission peaks at 2.59 eV. Of that relaxation, 0.37 eV is the correction for the cell's size, mostly for the ions' polarisation beyond it. The motion and its forces are only those within the cell. By the forces that set off that motion, the phonons' mean energy is 96 meV, and so the Huang–Rhys factor is 17. That makes the band 0.93 eV wide at half its height in the cold, and 0.95 eV at 300 K. The two states' parabolas cross 1.0 eV up, which is the classical barrier to capture without light. Any error in HSE06's gap passes into these energies. Stiff modes rule the phonons' mean energy, and far softer ones the atoms' motion, so that Huang–Rhys factor can't be trusted. The electron is taken from its band's edge, though by this method it first traps itself in this crystal, by 1.30 eV, which would lower the zero-phonon line by as much. In our tests in GaN, this method's emission peaks were 0.15 to 0.9 eV too low.", "H₂ and O₂ are taken as no richer than at 1000 K and 1 bar, and all else is at 0 K. With the Fermi level less than 2.16 eV below the conduction-band bottom its energy is below zero, so it would form until it had pushed the Fermi level back.", "By this method, the last hole at a charge of +1 is bound hardly more deeply, if at all, than one that traps itself in the perfect crystal, which gains 1.53 eV with its self-interaction avoided. So it may belong or pass to the host, and that charge may not be stable. HSE06 often makes so wide a gap too narrow, by a few tenths of an eV or, in the widest, by over 2 eV, so levels may lie further from one edge or both than is given, and one just inside the true gap may be missed. The edges' error also passes into the formation energies of charged states, and of those with a shallow or localised carrier."], "on_the_method": {"known_error": "This sort of defect wasn't checked systematically, but donors' levels deeper than 0.1 eV were 0.4 eV from measured ones on average, and anion vacancies' 0.6 eV; formation energies were 0.5 eV off for Schottky and Frenkel pairs, nearly all in halides, and a like calculation of neutral oxygen vacancies was 0.8 eV off."}}, "run_times": {"this_property": ["Our DFT code, r²SCAN single point, 2 runs (80 atoms): 17 s (12 k-points) and 28 s (48 k-points) on 16 vCPUs (AMD EPYC).", "Our DFT code, r²SCAN single point with band energies, 3 runs (80 atoms): from 13 s (30 k-points, bands at 4 k-points) to 34 s (12 k-points, bands at 22 k-points) on 16 vCPUs (AMD EPYC), summing to 66 s.", "Our DFT code, HSE06 single point with band energies (80 atoms, 8 k-points, bands at 1 k-point): 3.0 min on 32 vCPUs (AMD EPYC).", "Our DFT code, r²SCAN DFPT Γ-point phonons, permittivity and Born charges with their ground state (80 atoms, 12 k-points, further k-points of its own for the field's response): 3.4 min on 16 vCPUs (AMD EPYC).", "pydefect, finite-size charge corrections, 9 runs: 2 to 3 s each on 4 vCPUs (AMD EPYC), summing to 20 s.", "Its runs, timed or not, include those on the perfect crystal, and any on an element, but not those behind its hull of competing phases."]}}